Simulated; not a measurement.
{"formula": "GdTaO4", "space_group": "P2/c", "property": "effective masses", "method": {"name": "r²SCAN without spin–orbit coupling or phonons, as the bare bands' conductivity masses, averaged over each edge's carriers at 300 K", "program": "The DFT code and BoltzTraP2 26.3.1", "known_error": "We have no test on magnets, whose masses depend strongly on the functional."}, "notes": ["A carrier's mass is the harmonic mean over directions.", "The distance to the next band is the least at one k-point, among the states within 0.1 eV of the edge.", "Spin–orbit coupling on its heavy atoms can change the masses markedly.", "The moments are held in their order, which a real crystal may have lost at 300 K. Another order, even of nearly the same energy, can halve or double a heavy mass.", "Coordinates of k are in the reciprocal axes of the conventional cell.", "The remaining notes are on the crystal's structure and ground state.", "In a wide-gap oxide of Ti, V, Nb, Ta, Mo or W, the gap in r²SCAN is typically 0 to 15% below the measured edge of absorption, by our tests.", "r²SCAN can choose the wrong magnetic order, or give one to a crystal that really has none."], "caution": "Some of these results are doubtful; see the notes after them.", "values": {"electron_mass_mₑ": 2.4, "electron_masses_by_direction_mₑ": {"at 35° from c": 1.4, "along b": 3.2, "at 35° from the normal to the bc plane": 4.9}, "electron_density_of_states_mass_mₑ": 3.7, "effective_density_of_conduction_states_at_300_K_per_cm3": 1.8e+20, "conduction_bottom_at": "near k = (0.36, 0.5, 0.37)", "distance_to_the_next_conduction_band_of_its_spin_eV": 0.1, "hole_mass_mₑ": 2.4, "hole_masses_by_direction_mₑ": {"at 40° from a": 1.4, "along b": 3.2, "at 40° from the normal to the ab plane": 4.3}, "hole_density_of_states_mass_mₑ": 2.4, "effective_density_of_valence_states_at_300_K_per_cm3": 9.2e+19, "valence_top_at": "Γ", "distance_to_the_next_valence_band_of_its_spin_eV": 0.07}, "structure": {"cell": {"a": 5.167, "b": 5.514, "c": 5.356, "beta": 96.68}, "sites": [["Gd", "2e", 0, 0.2342, 0.25], ["Ta", "2f", 0.5, 0.6914, 0.25], ["O", "4g", 0.2534, 0.0876, 0.604], ["O", "4g", 0.2713, 0.437, 0.9921]], "relaxed_in": "r²SCAN", "starting_structure": "a calculated one from the Materials Project"}, "ground_state": {"method": "r²SCAN", "program": "dft", "energy_above_hull_meV_per_atom": 0, "magnetic_order": "antiferromagnetic"}, "notes_on_the_results": {"notes": ["The conduction bottom may be gadolinium's empty 4f level, as it chiefly was in 13 of the 29 crystals with Gd and a gap over 4 eV whose edges we analysed. The electrons' masses then depend strongly on where that level falls, and in one repeat a second code's was nearly three times as heavy."]}, "run_times": {"this_property": ["r²SCAN single point with band energies, 6 runs (12 atoms, 280 k-points, spin-polarised): from 39 s (bands at 111 k-points) to 83 s (bands at 291 k-points) on 16 vCPUs, summing to 5.3 min.", "BoltzTraP2, band interpolation and Boltzmann transport (12 atoms, 16 bands, 625 irreducible k-points): 14 s on 4 vCPUs (Intel Xeon).", "Together these used 86 vCPU-minutes."]}}